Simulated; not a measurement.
{"series": "Guests put into the same voids of amorphous W₃₉Si₂₃N₃₈, in which only the guest changes", "guest": "Au", "host": "amorphous W₃₉Si₂₃N₃₈", "what": "One extra Au atom, put in turn into each cell's roomiest void and the roomiest that lies 4.5 Å or more from that, and the lowest way that was found out of the place in which it comes to rest. That can be the site of a host atom, which it has pushed away. These are single hops, often uphill or with neighbours moving too, and not a path across the film.", "method": "Plane-wave PAW DFT in our DFT code, in neutral cells at the host's own lattice, with a Gaussian smearing of 0.1 eV and no vibrational terms. r²SCAN relaxed the atoms to about 0.025 eV/Å, and ran climbing-image elastic bands to 0.06, at the one k-point (¼, ¼, ¼) and without the program's default test that a top has only one unstable direction. Its energies are single points with a search for lower electronic states, on a shifted 2×2×2 mesh, with a smooth cutoff centred on 510 eV, and are extrapolated to no smearing. PBEsol and RPBE have the same structures, scaled to the host's volume in that functional, with no relaxation or search of their own, so a very low barrier can come out negative. They start from r²SCAN's state, or for a foreign guest from V to Ni afresh, with a moment on it.", "search": "The learned potential PET-MAD-S 1.6 let the guest fall, up to six times, to any lower state that it found within 2 Å or behind a barrier under 0.3 eV. It then pulled it in up to 16 directions until it rested in a well 2 Å or more away, and relaxed up to six of those paths. r²SCAN ran up to four of the lowest. From r²SCAN's start, another learned potential then made bands to up to 32 points around the guest, and r²SCAN ran up to three of the lowest. Where r²SCAN met a lower start, both searches proposed again from there, for up to six rounds in all. r²SCAN's lowest band from the last start that moves the guest 1.8 Å or more is given, with any that ends in a well preferred. In 1 of the voids a like guest's result pointed to a much lower path or site, so its path, or its whole structure with this guest in its place, was tried too, with more rounds from any lower start. ", "definitions": "The solution energy is the cell's with the guest, less the host's and that of an atom of the guest's element. Where the host relaxed to a lower state once the guest was taken out, that state is the reference (host_settled_by_eV). The barrier is the path's top over its start, and the top over the element is the sum of those two. Any settling of the glass along the path counts in its top and end. Where the guest's resting place includes the chief moves of a still lower state, which the same cell reached once a guest was taken out in another run, that one is the reference (host_settled_in_another_run_by_eV). An element's reference is its crystal, relaxed in each functional: face-centred cubic Au. A rate is (kT/h) exp(−barrier/kT), with that prefactor assumed, for a guest that is already at the start. It ignores the hop back, and so is no rate of diffusion. Neighbours lie within 0.45 Å of the sum of the two covalent radii. Charges and volumes are Bader's, and are null where the program warned of unstable basins at or beside the guest, and for Be, whose charges proved erratic. Moments are Hirshfeld's, and in a host that is otherwise no magnet a small one on the cell alone may be an artefact. atoms_near lists those within 3.6 Å of the guest, by their x, y and z from it in Å. band is at the one k-point, and gives each image's distance of the guest from its start in Å, and its energy in eV. Of the other bands, an unfinished one was usually stopped as too high, so its top is no saddle, and one to no well ends under 0.05 eV below its top. band's_warnings are the program's own codes. estimated_change_at_a_relaxed_volume_eV comes from the pressures and the bulk modulus, and isn't included in any value.", "lab_check": "This missed its check. It rests on three loose measurements of Cu's activation energy, with a mark of 25% on average. The last probably includes the energy of solution, and our mean top over the element is 58% under it. We found no value that we could use for amorphous Ta–N, Ta–Si–N, Ti–Si–N, W–N or a carbide. In 32 scored cases in metallic glasses the same barrier was on average 53% off, and too low in all. So these single hops' barriers and rates shouldn't be taken for those of long-range diffusion. No solution energy was checked.", "known_errors": "Sites differ, so in nitrides and carbides a case's mean solution energy has a standard error of about 0.24 eV (34% of its typical size), and its mean barrier one of 0.23 eV (18%). In other hosts those are 0.16 eV (26%) and 0.18 eV (16%). A missed path leaves a barrier too high, and a missed site leaves a solution energy too high and usually its barrier too low. A settling of the glass that no run exposed counts as binding, and leaves a solution energy too low. The later rounds of the search lowered the first round's top by over 0.1 eV in 161 of 791 voids. In 5% of hops the motion across the top is chiefly the host's, so the barrier of the guest's own step may differ. In 15 cases, a search twice as hard from another seed moved 90 solution energies by a mean of 0.24 eV (31% of their mean size): 22 down and 14 up by over 0.1 eV, and at worst by 2.0. It moved 88 barriers by a mean of 0.29 eV (22% of their mean size): 22 down and 24 up by over 0.1 eV, and at worst by 2.5. It moved those 15 cases' mean barriers by a mean of 0.16 eV (12% of their mean size). Going from the one k-point to the mesh moved 1309 barriers of voids and vacancies by a mean of 0.05 eV (5% of their mean size), and a 3×3×3 mesh then moved 16 voids' barriers by a mean of 0.02 eV (1% of their mean size). VASP's r²SCAN, on the same structures, differed from 23 barriers by a mean of 0.005 eV (0.5% of their mean size). The test of a top's order left 13 voids' barriers unchanged, 12 of them in metallic glasses. Three more, in trial cells of nitrides, gave no comparison, as the repeat found a lower start. No larger cell was tried.", "the_host": {"cells": "3 periodic cells with no surface, chosen from four or five for a low energy and no strong Bragg peak, though so small a cell can be partly ordered or demixed. Learned potentials quenched them from the melt (NEP89, under 1 GPa, at about 7 and 30 K/ps), with springs to keep hot anions from pairing. The learned PET-MAD-S 1.6 annealed each briefly and kept whichever of 330 or more local disturbances, swaps of unlike atoms among them, lowered it, and r²SCAN relaxed it to about zero stress. Such a glass can still settle further, and a deposited film can be more porous, less pure or crystalline.", "atoms_in_a_cell": {"N": 43, "Si": 26, "W": 43}, "in_r²SCAN_without_spin": {"density_g_cm3": 10.99, "one_cell's_rough_bulk_modulus_GPa": 190, "states_at_the_Fermi_level_per_eV_and_atom": 0.27, "mean_Bader_charges_e": {"N": -1.89, "Si": 1.61, "W": 0.91}}}, "over_the_voids": {"solution_energy_eV": {"count": 6, "mean": {"PBEsol": 0.3, "RPBE": 0.77}, "r²SCAN's_range": [1.66], "r²SCAN's_standard_error": 0.26, "methods'_agreement_beyond_0.05_eV": {"on_each_member's_sign": {"agree": 3, "disagree": 3}, "on_each_pair's_order": {"agree": 14, "disagree": 1}}}, "barrier_eV": {"count": 6, "mean": {"r²SCAN": 2.14, "PBEsol": 2.11, "RPBE": 1.91}, "r²SCAN's_range": [0.81], "r²SCAN's_standard_error": 0.4, "methods'_agreement_beyond_0.05_eV": {"on_each_member's_sign": {"agree": 6, "disagree": 0}, "on_each_pair's_order": {"agree": 14, "disagree": 0, "too_close_to_tell": 1}}}, "top_over_the_element_eV": {"count": 6, "mean": {"r²SCAN": 2.88, "PBEsol": 2.4, "RPBE": 2.68}, "r²SCAN's_range": [1.01], "r²SCAN's_standard_error": 0.39, "methods'_agreement_beyond_0.05_eV": {"on_each_member's_sign": {"agree": 6, "disagree": 0}, "on_each_pair's_order": {"agree": 12, "disagree": 1, "too_close_to_tell": 2}}}}, "voids": [{"cell": 1, "solution_energy_eV": {"r²SCAN": 1.26, "PBEsol": 0.96, "RPBE": 1.03}, "barrier_eV": {"r²SCAN": 1.78, "PBEsol": 1.77, "RPBE": 1.57}, "top_over_the_element_eV": {"r²SCAN": 3.04, "PBEsol": 2.72, "RPBE": 2.6}, "end_over_start_eV": {"r²SCAN": -1.64, "PBEsol": -1.46, "RPBE": -1.6}, "log10_of_the_hop's_rate_per_s": {"100 °C": {"r²SCAN": -11.2, "PBEsol": -11.0, "RPBE": -8.3, "spread": 2.9}, "400 °C": {"r²SCAN": -0.2, "PBEsol": -0.1, "RPBE": 1.4, "spread": 1.6}}, "in_r²SCAN": {"start's_distance_from_the_void_Å": 0.9, "at_the_start": {"neighbours": {"Si": {"count": 1, "shortest_Å": 2.34, "mean_Å": 2.34}, "W": {"count": 5, "shortest_Å": 2.75, "mean_Å": 3.06}}, "charge_e": -0.47, "volume_Å³": 20.7, "moment_μB": 0.0, "atoms_near": "Si -2.30 -0.27 0.36; N 2.07 1.48 0.83; N -0.56 -2.63 -0.34; W -1.55 2.05 1.00; N 1.09 -0.71 2.45; N 1.39 1.15 -2.11; W -0.74 1.49 -2.27; W -0.86 -0.35 2.84; Si -0.53 -2.20 -2.09; Si 0.77 2.64 1.41; N -1.07 -0.66 -2.85; Si 2.68 1.36 -0.88; Si 2.34 0.45 2.23; W -1.79 -2.42 1.45; N -1.64 2.75 -1.00; W 1.57 -2.97 -0.34; N -3.20 -0.03 -1.12; N 1.18 -2.30 -2.29"}, "host_atoms_displaced_over_1_Å_at_the_start": {}, "rise_in_the_cell's_pressure_on_insertion_GPa": 2.4, "estimated_change_at_a_relaxed_volume_eV": {"solution_energy": -0.19, "barrier": -0.05}, "at_the_top": {"neighbours": {"N": {"count": 1, "shortest_Å": 2.33, "mean_Å": 2.33}, "Si": {"count": 2, "shortest_Å": 2.4, "mean_Å": 2.61}, "W": {"count": 3, "shortest_Å": 2.72, "mean_Å": 2.88}}, "charge_e": -0.42, "volume_Å³": 21.8, "moment_μB": 0.0, "cell's_moment_μB": 0.6, "atoms_near": "N 0.00 -2.31 -0.30; Si -1.61 -0.23 1.77; W -1.12 2.21 1.12; W -0.33 1.70 -2.12; Si -0.05 -1.93 -2.06; N -0.57 -0.42 -2.86; N -2.60 -0.64 -1.29; N 1.83 1.36 -1.95; N 1.52 -0.46 2.71; W -0.99 -2.65 1.49; N 2.57 1.68 1.01; N -1.11 2.98 -0.82; Si 1.21 2.75 1.53; W 2.00 -2.78 -0.19; N 1.66 -2.09 -2.18; Si 3.10 1.53 -0.71"}, "moving_most_across_the_top": "Si, 2.4 Å from the guest", "at_the_end": {"neighbours": {"N": {"count": 1, "shortest_Å": 2.18, "mean_Å": 2.18}, "Si": {"count": 1, "shortest_Å": 2.47, "mean_Å": 2.47}, "W": {"count": 6, "shortest_Å": 2.71, "mean_Å": 3.0}}, "charge_e": -0.49, "volume_Å³": 21.2, "moment_μB": 0.0}, "jump_Å": 2.74, "neighbours_left_behind": 2, "other_atoms_that_moved_over_1_Å": ["N 1.8", "Si 1.8", "Si 1.6", "W 1.1"], "band": [[0.0, 0.0], [0.1, 0.18], [0.0, 0.4], [0.5, 1.85], [1.3, 1.11], [2.4, 0.77], [2.7, -1.61]], "other_bands'_tops_eV": ["2.28", "2.15 (unfinished)", "2.77 (unfinished)", "2.88 (unfinished)"], "moved_with_spin": false, "rise_in_the_cell's_pressure_from_start_to_top_GPa": 0.34}}, {"cell": 1, "took_the_site_of_a_host_atom": "Si", "solution_energy_eV": {"PBEsol": -0.17, "RPBE": 0.28}, "barrier_eV": {"PBEsol": 3.56, "RPBE": 3.26}, "top_over_the_element_eV": {"PBEsol": 3.39}, "end_over_start_eV": {"PBEsol": 3.36, "RPBE": 3.2}, "log10_of_the_hop's_rate_per_s": {"100 °C": {"r²SCAN": -36.6, "PBEsol": -35.2, "RPBE": -31.2, "spread": 5.4}, "400 °C": {"r²SCAN": -14.3, "PBEsol": -13.5, "RPBE": -11.3, "spread": 3.0}}, "host_settled_in_another_run_by_eV": {"r²SCAN": 0.18}, "in_r²SCAN": {"start's_distance_from_the_void_Å": 3.2, "at_the_start": {"neighbours": {"Si": {"count": 1, "shortest_Å": 2.39, "mean_Å": 2.39}, "W": {"count": 8, "shortest_Å": 2.77, "mean_Å": 2.92}}, "charge_e": -0.91, "volume_Å³": 21.0, "moment_μB": 0.0, "atoms_near": "Si -1.47 -1.04 1.57; W 0.68 2.16 -1.58; W -1.40 0.31 -2.39; W -1.62 2.27 -0.50; W -0.11 -2.05 -1.99; W 1.89 -2.23 -0.20; W 1.94 -0.01 -2.22; N 1.96 -1.22 1.89; N -2.84 0.72 -0.96; W -2.70 -1.46 -0.57; W 0.34 2.71 1.54; Si -0.28 -3.18 0.45; N 2.36 1.79 1.47; N -0.48 -2.48 2.29; Si 2.79 2.04 -0.23; N -1.81 2.33 1.84; N 0.37 1.44 3.24; N -2.07 -0.11 2.91"}, "host_atoms_displaced_over_1_Å_at_the_start": {"N": 1, "Si": 1}, "rise_in_the_cell's_pressure_on_insertion_GPa": 0.37, "estimated_change_at_a_relaxed_volume_eV": {"solution_energy": -0.03, "barrier": -0.38}, "at_the_top": {"neighbours": {"Si": {"count": 2, "shortest_Å": 2.22, "mean_Å": 2.26}, "W": {"count": 5, "shortest_Å": 2.53, "mean_Å": 2.98}}, "charge_e": -1.28, "volume_Å³": 24.6, "moment_μB": 0.0, "atoms_near": "Si -0.30 2.05 0.81; Si 0.88 -2.11 0.23; W -2.08 0.03 -1.44; N 0.72 -1.52 1.91; W 0.78 -0.63 -2.53; W 2.77 -0.84 -0.73; N 2.82 0.16 1.36; N -1.20 1.85 2.35; W -1.30 -2.63 -1.39; N -1.99 2.13 -1.64; Si 1.91 -0.61 2.69; W -0.44 1.70 -2.95"}, "moving_most_across_the_top": "the guest", "at_the_end": {"neighbours": {"N": {"count": 1, "shortest_Å": 2.29, "mean_Å": 2.29}, "Si": {"count": 4, "shortest_Å": 2.37, "mean_Å": 2.64}, "W": {"count": 2, "shortest_Å": 2.46, "mean_Å": 2.73}}, "charge_e": -0.8, "volume_Å³": 22.2, "moment_μB": 0.0}, "jump_Å": 2.85, "neighbours_left_behind": 7, "other_atoms_that_moved_over_1_Å": ["Si 1.5"], "band": [[0.0, 0.0], [0.1, 0.04], [0.1, 0.64], [0.3, 1.07], [0.9, 2.6], [1.8, 3.56], [2.9, 3.35]], "other_bands'_tops_eV": ["4.35", "4.35 (unfinished)", "4.35 (unfinished)", "5.04 (unfinished)", "5.11 (unfinished)"], "proposed_paths_that_gave_no_band": 1, "moved_with_spin": false, "rise_in_the_cell's_pressure_from_start_to_top_GPa": 2.46}}, {"cell": 2, "solution_energy_eV": {"r²SCAN": 0.93, "PBEsol": 0.58, "RPBE": 0.96}, "barrier_eV": {"r²SCAN": 2.15, "PBEsol": 2.1, "RPBE": 2.03}, "top_over_the_element_eV": {"r²SCAN": 3.08, "PBEsol": 2.68, "RPBE": 2.98}, "end_over_start_eV": {"r²SCAN": 1.64, "PBEsol": 1.61, "RPBE": 1.57}, "log10_of_the_hop's_rate_per_s": {"100 °C": {"r²SCAN": -16.2, "PBEsol": -15.5, "RPBE": -14.5, "spread": 1.7}, "400 °C": {"r²SCAN": -3.0, "PBEsol": -2.6, "RPBE": -2.0, "spread": 1.0}}, "in_r²SCAN": {"start's_distance_from_the_void_Å": 1.5, "at_the_start": {"neighbours": {"N": {"count": 1, "shortest_Å": 2.21, "mean_Å": 2.21}, "Si": {"count": 3, "shortest_Å": 2.33, "mean_Å": 2.61}, "W": {"count": 3, "shortest_Å": 2.84, "mean_Å": 3.02}}, "charge_e": -0.33, "volume_Å³": 21.3, "moment_μB": 0.0, "atoms_near": "N -0.75 1.26 -1.65; Si -0.97 -1.99 0.71; N 0.71 1.41 2.13; N 1.69 -0.01 -2.10; Si 0.08 0.19 -2.74; Si 2.20 0.44 1.60; W 1.40 -1.99 1.46; Si -0.03 0.03 2.97; W 2.80 -1.01 -0.71; W -0.46 -2.72 -1.55; N -0.90 -1.22 -2.86; N -0.50 3.41 0.02; N -3.44 0.16 0.46; W 0.37 3.04 -1.67"}, "host_atoms_displaced_over_1_Å_at_the_start": {}, "rise_in_the_cell's_pressure_on_insertion_GPa": 1.1, "estimated_change_at_a_relaxed_volume_eV": {"solution_energy": -0.03, "barrier": -0.03}, "at_the_top": {"neighbours": {"N": {"count": 3, "shortest_Å": 2.19, "mean_Å": 2.29}, "Si": {"count": 3, "shortest_Å": 2.47, "mean_Å": 2.55}}, "charge_e": 0.08, "volume_Å³": 20.7, "moment_μB": 0.0, "atoms_near": "N -1.20 1.83 -0.18; N 0.01 -1.63 1.66; N 2.32 0.02 0.34; Si -2.15 0.57 -1.06; Si 1.69 -1.46 1.18; Si 0.29 2.63 -0.41; N -2.07 -1.15 -1.45; N 1.08 2.19 -1.85; Si 0.65 -2.80 -1.19; Si -1.88 -2.50 -0.25; N 1.37 2.74 0.99; Si 2.75 1.70 0.65; Si -0.77 -1.10 3.08; N -3.32 0.60 0.28; N 0.77 -0.05 -3.42; N -0.11 0.41 3.51; N -1.95 1.25 -2.71"}, "moving_most_across_the_top": "the guest", "at_the_end": {"neighbours": {"N": {"count": 2, "shortest_Å": 2.04, "mean_Å": 2.05}, "Si": {"count": 4, "shortest_Å": 2.57, "mean_Å": 2.71}, "W": {"count": 1, "shortest_Å": 3.2, "mean_Å": 3.2}}, "charge_e": 0.2, "volume_Å³": 20.1, "moment_μB": 0.0}, "jump_Å": 3.54, "neighbours_left_behind": 7, "other_atoms_that_moved_over_1_Å": [], "band": [[0.0, 0.0], [0.4, 0.1], [0.8, 0.35], [1.3, 0.67], [1.8, 1.4], [2.3, 1.81], [2.8, 2.17], [3.3, 1.77], [3.5, 1.62]], "other_bands'_tops_eV": ["2.17", "1.48 (to no well)", "1.61 (to no well)", "2.89 (unfinished)"], "moved_with_spin": false, "rise_in_the_cell's_pressure_from_start_to_top_GPa": 0.41}}, {"cell": 2, "doubts": ["Some of these results are doubtful; see the notes after them."], "solution_energy_eV": {"r²SCAN": 0.34, "RPBE": 0.45}, "barrier_eV": {"r²SCAN": 2.72, "PBEsol": 2.6, "RPBE": 2.34}, "top_over_the_element_eV": {"r²SCAN": 3.06, "PBEsol": 2.55, "RPBE": 2.79}, "end_over_start_eV": {"r²SCAN": 2.28, "PBEsol": 2.3, "RPBE": 1.99}, "log10_of_the_hop's_rate_per_s": {"100 °C": {"r²SCAN": -23.8, "PBEsol": -22.2, "RPBE": -18.7, "spread": 5.1}, "400 °C": {"r²SCAN": -7.2, "PBEsol": -6.3, "RPBE": -4.4, "spread": 2.8}}, "host_settled_by_eV": {"r²SCAN": 0.49}, "in_r²SCAN": {"start's_distance_from_the_void_Å": 0.5, "at_the_start": {"neighbours": {"N": {"count": 1, "shortest_Å": 2.3, "mean_Å": 2.3}, "Si": {"count": 1, "shortest_Å": 2.65, "mean_Å": 2.65}, "W": {"count": 7, "shortest_Å": 2.62, "mean_Å": 2.92}}, "charge_e": -0.49, "volume_Å³": 19.6, "moment_μB": 0.0, "atoms_near": "N -1.35 1.08 1.51; W 1.05 -1.67 -1.72; Si -1.68 0.96 -1.81; N 0.76 -1.53 2.07; W 0.80 1.83 -1.94; N 0.83 2.66 -0.09; W -0.17 0.05 2.82; N -2.20 -0.77 -1.69; W 2.18 -1.93 0.60; W -0.59 -2.72 1.07; W 2.60 1.56 0.21; W -0.18 2.75 1.69; N 1.53 0.05 -2.85; Si -2.96 1.25 0.85; N -2.75 1.85 -0.74; N 3.25 -0.11 1.29; W -1.44 -2.83 -1.68"}, "host_atoms_displaced_over_1_Å_at_the_start": {}, "rise_in_the_cell's_pressure_on_insertion_GPa": 1.14, "estimated_change_at_a_relaxed_volume_eV": {"solution_energy": -0.04, "barrier": -0.03}, "at_the_top": {"neighbours": {"N": {"count": 1, "shortest_Å": 2.18, "mean_Å": 2.18}, "Si": {"count": 1, "shortest_Å": 2.81, "mean_Å": 2.81}, "W": {"count": 6, "shortest_Å": 2.61, "mean_Å": 2.9}}, "charge_e": -0.48, "volume_Å³": 20.3, "moment_μB": 0.0, "atoms_near": "N -1.46 1.00 -1.26; W 0.48 -1.75 1.86; W 2.13 -0.61 -1.43; Si -0.49 2.46 -1.27; W -2.75 -0.27 -0.52; Si -1.72 -2.31 0.62; W -0.26 -2.32 -1.80; N -0.28 2.02 2.23; W -0.94 0.05 -2.96; N 1.96 -0.45 2.52; N -2.85 1.03 1.23; W -2.18 -0.53 2.39; Si -1.82 2.41 1.50; W 3.30 -0.85 1.03; W 1.98 -2.97 -0.17; N -1.47 3.26 0.02"}, "moving_most_across_the_top": "the guest", "at_the_end": {"neighbours": {"N": {"count": 1, "shortest_Å": 2.06, "mean_Å": 2.06}, "Si": {"count": 1, "shortest_Å": 2.67, "mean_Å": 2.67}, "W": {"count": 6, "shortest_Å": 2.59, "mean_Å": 2.77}}, "charge_e": -0.57, "volume_Å³": 20.1, "moment_μB": 0.0}, "jump_Å": 2.33, "neighbours_left_behind": 7, "other_atoms_that_moved_over_1_Å": ["N 1.6", "N 1.5", "W 1.4"], "band": [[0.0, 0.0], [0.1, 0.68], [0.1, 0.74], [0.1, 0.76], [0.0, 0.79], [0.7, 1.48], [1.4, 2.33], [1.8, 2.77], [2.2, 2.61], [2.3, 2.4]], "other_bands'_tops_eV": ["3.75", "3.81", "3.09 (unfinished)", "4.04 (unfinished)", "4.07 (unfinished)", "5.51 (unfinished)", "4.16 (unfinished)"], "moved_with_spin": false, "rise_in_the_cell's_pressure_from_start_to_top_GPa": 0.48}, "notes_on_the_results": {"doubts": ["The host settled by 0.5 eV around this guest, so its cell is no longer quite the one that other guests met."]}}, {"cell": 3, "solution_energy_eV": {"r²SCAN": 1.66, "PBEsol": 1.06, "RPBE": 1.82}, "barrier_eV": {"r²SCAN": 1.7, "PBEsol": 1.79, "RPBE": 1.49}, "top_over_the_element_eV": {"r²SCAN": 3.36, "PBEsol": 2.85, "RPBE": 3.31}, "end_over_start_eV": {"PBEsol": 0.11, "RPBE": -0.27}, "log10_of_the_hop's_rate_per_s": {"100 °C": {"r²SCAN": -10.1, "PBEsol": -11.3, "RPBE": -7.2, "spread": 4.1}, "400 °C": {"r²SCAN": 0.4, "PBEsol": -0.2, "RPBE": 2.0, "spread": 2.2}}, "in_r²SCAN": {"start's_distance_from_the_void_Å": 1.6, "at_the_start": {"neighbours": {"N": {"count": 2, "shortest_Å": 2.26, "mean_Å": 2.3}, "W": {"count": 3, "shortest_Å": 2.61, "mean_Å": 2.71}}, "charge_e": -0.04, "volume_Å³": 20.8, "moment_μB": 0.0, "atoms_near": "N 0.49 -0.77 -2.07; N -1.34 -0.52 1.84; N -1.84 1.72 -0.55; W 0.49 -0.09 2.56; W 1.80 0.92 -1.74; W 1.60 2.06 1.13; N 2.43 0.13 1.69; Si -0.64 2.54 -1.51; N 0.78 -2.39 1.94; Si 0.51 -2.49 -1.94; N 0.47 3.26 -0.34; Si -2.23 2.33 1.05; Si -2.25 -1.98 1.75; N 1.57 -3.01 -0.76; N 3.30 -0.74 -1.07; Si 3.53 0.18 0.34"}, "host_atoms_displaced_over_1_Å_at_the_start": {"N": 1}, "rise_in_the_cell's_pressure_on_insertion_GPa": 0.27, "estimated_change_at_a_relaxed_volume_eV": {"solution_energy": 0.0, "barrier": -0.04}, "at_the_top": {"neighbours": {"N": {"count": 4, "shortest_Å": 2.25, "mean_Å": 2.35}, "Si": {"count": 2, "shortest_Å": 2.48, "mean_Å": 2.59}, "W": {"count": 3, "shortest_Å": 3.0, "mean_Å": 3.04}}, "charge_e": 0.26, "volume_Å³": 18.8, "moment_μB": 0.0, "atoms_near": "N -2.05 -0.91 0.12; N 0.96 -0.35 2.00; N 0.49 0.75 -2.24; Si 0.76 -0.97 -2.15; N 1.91 -1.31 -0.95; N -1.18 1.32 1.81; Si -2.09 -0.12 1.71; N 2.06 1.95 0.71; W 1.67 1.98 -1.51; W 0.72 1.72 2.41; W -1.15 -2.81 -0.36; N -0.56 -2.10 -2.31; Si -3.31 -0.21 -0.86; W 2.18 -2.71 0.60; N -1.62 -1.16 2.99"}, "moving_most_across_the_top": "the guest", "at_the_end": {"neighbours": {"N": {"count": 1, "shortest_Å": 2.31, "mean_Å": 2.31}, "Si": {"count": 1, "shortest_Å": 2.77, "mean_Å": 2.77}, "W": {"count": 5, "shortest_Å": 2.64, "mean_Å": 2.85}}, "charge_e": -0.35, "volume_Å³": 20.2, "moment_μB": 0.0}, "jump_Å": 2.77, "neighbours_left_behind": 4, "other_atoms_that_moved_over_1_Å": ["N 1.9", "N 1.0"], "band": [[0.0, 0.0], [0.1, 0.24], [0.4, 0.62], [0.9, 0.7], [1.1, 0.68], [1.8, 1.66], [2.6, 1.24], [2.9, 0.03], [2.7, -0.25], [2.8, -0.26]], "band's_warnings": ["neb_end_point"], "moved_with_spin": false, "rise_in_the_cell's_pressure_from_start_to_top_GPa": 1.05}}, {"cell": 3, "solution_energy_eV": {"r²SCAN": 0.2, "PBEsol": -0.6, "RPBE": 0.1}, "barrier_eV": {"r²SCAN": 0.81, "PBEsol": 0.82}, "top_over_the_element_eV": {"r²SCAN": 1.01, "PBEsol": 0.22, "RPBE": 0.83}, "end_over_start_eV": {"r²SCAN": 0.58, "PBEsol": 0.46, "RPBE": 0.46}, "log10_of_the_hop's_rate_per_s": {"100 °C": {"r²SCAN": 1.9, "PBEsol": 1.8, "RPBE": 2.9, "spread": 1.1}, "400 °C": {"r²SCAN": 7.1, "PBEsol": 7.0, "RPBE": 7.6, "spread": 0.6}}, "in_r²SCAN": {"start's_distance_from_the_void_Å": 1.5, "at_the_start": {"neighbours": {"Si": {"count": 3, "shortest_Å": 2.52, "mean_Å": 2.67}, "W": {"count": 3, "shortest_Å": 2.73, "mean_Å": 2.92}}, "charge_e": -0.45, "volume_Å³": 22.0, "moment_μB": 0.0, "atoms_near": "Si -0.86 -1.81 -1.53; Si 2.47 -0.28 -0.78; N -1.94 1.85 0.08; W 1.33 -2.38 0.21; W -2.14 0.83 1.72; Si -0.93 -1.28 2.40; N 1.38 1.96 1.68; N -0.33 -2.66 1.43; N -2.01 0.49 -2.24; W 0.13 1.23 2.90; N -2.24 -2.40 -0.48; N -0.32 2.76 -1.95; Si -3.23 -1.27 0.66; Si 2.25 2.72 0.41; N 0.44 -0.68 3.46; Si -1.33 3.28 -0.64"}, "host_atoms_displaced_over_1_Å_at_the_start": {"N": 4, "Si": 5, "W": 2}, "rise_in_the_cell's_pressure_on_insertion_GPa": 1.1, "estimated_change_at_a_relaxed_volume_eV": {"solution_energy": -0.03, "barrier": -0.11}, "at_the_top": {"neighbours": {"Si": {"count": 3, "shortest_Å": 2.29, "mean_Å": 2.4}, "W": {"count": 3, "shortest_Å": 2.63, "mean_Å": 2.85}}, "charge_e": -1.2, "volume_Å³": 24.6, "moment_μB": 0.0, "atoms_near": "Si -2.18 -0.58 -0.36; Si 2.09 0.65 0.85; Si -0.53 0.31 -2.49; W 0.95 -1.49 1.94; W 2.03 0.18 -1.85; N -2.71 1.19 -0.67; N 1.03 -2.88 0.56; W -0.52 -3.04 -0.70; N -0.93 -1.64 2.82; Si -1.80 2.54 -1.47; N -3.03 -1.36 1.01; W 1.95 2.94 -0.32; Si 0.84 2.36 -2.52; W 2.39 -2.47 -0.89"}, "moving_most_across_the_top": "the guest", "at_the_end": {"neighbours": {"Si": {"count": 3, "shortest_Å": 2.31, "mean_Å": 2.43}, "W": {"count": 6, "shortest_Å": 2.68, "mean_Å": 2.93}}, "charge_e": -1.23, "volume_Å³": 22.6, "moment_μB": 0.0}, "jump_Å": 2.47, "neighbours_left_behind": 3, "other_atoms_that_moved_over_1_Å": [], "band": [[0.0, 0.0], [0.6, 0.24], [1.2, 0.49], [1.4, 0.59], [1.5, 0.7], [1.9, 0.79], [2.4, 0.72], [2.5, 0.58]], "other_bands'_tops_eV": ["1.82 (unfinished)", "1.96 (unfinished)", "1.96 (unfinished)", "1.96 (unfinished)", "2.42 (unfinished)"], "proposed_paths_that_gave_no_band": 1, "moved_with_spin": false, "rise_in_the_cell's_pressure_from_start_to_top_GPa": 1.36}}], "run_times": ["a search for paths on the learned potential PET-MAD-S 1.6 (113 atoms): 4,986 s on 16 vCPUs (Intel Xeon).", "r²SCAN relaxations and elastic bands in our DFT code, for a guest in a void, 16 runs (113 atoms): 29 to 120 s each on one H100.", "searches for saddles and their ends with a learned potential, and not DFT, 7 runs (113 atoms): 37 to 134 s each on one shared H100.", "searches for lower electronic states, and single points in r²SCAN, PBEsol and RPBE, in our DFT code, 8 runs (112 to 113 atoms): 30 to 92 s each on one H100.", "a search for paths on the learned potential PET-MAD-S 1.6, 2 runs (113 atoms): 1,843 to 2,319 s each on 4 vCPUs (AMD EPYC, Intel Xeon).", "r²SCAN relaxation of an element's crystal in our DFT code (1 atoms): 7 s on 8 vCPUs (AMD EPYC).", "PBEsol relaxation of an element's crystal in our DFT code (1 atoms): 7 s on 8 vCPUs (AMD EPYC).", "RPBE relaxation of an element's crystal in our DFT code (1 atoms): 7 s on 8 vCPUs (AMD EPYC).", "searches for lower electronic states, and single points in r²SCAN, PBEsol and RPBE, in our DFT code, 2 runs (112 atoms): 32 s each on one H200."]}